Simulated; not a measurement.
{"formula": "NiSnTeO6", "space_group": "P-31c", "property": "band gap", "method": {"name": "HSE06, without phonons or spin–orbit coupling, but for the values that name the coupling", "program": "dft", "known_error": "In our tests on 44 magnetic insulators of 3d metals, HSE06 missed the measured gap, mostly an edge of absorption, by 0.7 eV on average, and was usually too wide."}, "notes": ["That is with the moments along c, and is only an estimate, since a magnet's band edges may be other states in the two methods.", "The remaining notes are on the crystal's structure and ground state.", "r²SCAN+U can choose the wrong magnetic order, or give one to a crystal that really has none."], "values": {"band_gap_eV": 2.32, "gap_type": "direct", "valence_top_at": "Γ", "conduction_bottom_at": "Γ", "least_direct_gap_eV": 2.32, "band_gap_with_spin_orbit_eV": 2.31, "sizes_of_the_largest_moments_within_atomic_spheres_μB": {"Ni": 1.71}}, "structure": {"cell": {"a": 5.073, "c": 8.894}, "sites": [["Ni", "2c", "1/3", "2/3", 0.25], ["Sn", "2b", 0, 0, 0], ["Te", "2d", "2/3", "1/3", 0.25], ["O", "12i", 0.0173, 0.3512, 0.6296]], "relaxed_in": "r²SCAN+U (U = 2.4 eV on Ni)", "starting_structure": "a calculated one from the Alexandria database"}, "ground_state": {"method": "r²SCAN+U", "program": "dft", "energy_above_hull_meV_per_atom": 40, "band_gap_eV": 1.39, "band_gap_with_spin_orbit_eV": 1.38, "magnetic_order": "antiferromagnetic"}, "notes_on_the_results": {"notes": ["The gap with spin–orbit coupling is HSE06's, less the 0.01 eV that the coupling takes from the gap in r²SCAN+U on this structure.", "The remaining notes are on the crystal's structure and ground state.", "The crystal lies 40 meV per atom above another structure of this formula, one built by analogy with a form of NiPtTeO₆, in space group P4_2nm."]}, "run_times": {"this_property": ["HSE06 single point with band energies (18 atoms, 48 k-points, bands at 2 k-points, spin-polarised): 93 s on 16 vCPUs (AMD EPYC)."]}}